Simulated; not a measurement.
{"formula": "Sc2Zn6Ge3", "space_group": "P-62m", "property": "Bader charges", "method": {"name": "r²SCAN, with Bader's analysis of the density", "program": "our DFT code", "known_error": "In our tests on over 100 crystals, our DFT code's and VASP's mean charges of an element differed by 0.01 e in the median, and by about 0.3 e at most, in perchlorates, where our DFT code's match a calculation with all the electrons."}, "notes": ["Sites are numbered by element in the order of the structure's list, and are given only where an element's atoms differ by 0.05 e or more.", "A Bader charge is not an oxidation state: in a salt it's usually smaller, and in an alloy it also counts how the atoms share the space.", "Our own script averages the atoms' charges, and gives any maximum of the density on a bond between two like atoms of a non-metal or metalloid to those atoms.", "Electrons between the atoms, as in an electride, count as an atom's unless the density has a maximum there."], "values": {"mean_charges_e": {"Sc": 1.55, "Zn": 0.03, "Ge": -1.09}, "charges_of_unlike_sites_e": {"Zn1": -0.11, "Zn2": 0.16}, "mean_basin_volumes_Å3": {"Sc": 12.7, "Zn": 15.0, "Ge": 23.0}}, "structure": {"cell": {"a": 7.416, "c": 3.88}, "sites": [["Sc", "2c", "1/3", "2/3", 0], ["Zn", "3f", 0.1933, 0, 0], ["Zn", "3g", 0.7187, 0, 0.5], ["Ge", "3g", 0.3952, 0, 0.5]], "relaxed_in": "r²SCAN", "starting_structure": "a calculated one from the Alexandria database"}, "ground_state": {"method": "r²SCAN", "program": "our DFT code", "energy_above_hull_meV_per_atom": 52, "magnetic_order": "none"}, "run_times": {"this_property": ["Our DFT code, r²SCAN single point with Bader charges (11 atoms, 637 k-points): 35 s on 4 vCPUs (AMD EPYC)."]}}